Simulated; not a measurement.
{"material": "amorphous Al₀.₆Si₀.₄O₁.₇ on monolayer WS₂", "family": "amorphous insulators on monolayer channels", "design": {"channel": "WS2", "host": "Al", "guest": "Si", "share": 0.4, "nitrogen": 0}, "what": "one periodic stack of amorphous Al₀.₆Si₀.₄O₁.₇ and monolayer WS₂, with two interfaces", "formula": "Al30W12H8O89S24Si20", "method": "A stack is periodic, with one perfect trigonal prismatic sheet of 12 formula units between the two faces of a film of the insulator. The film was melted and quenched alone by the learned potential PET-MAD, with every mass set to 25 u, and four hydrogens on each face, which extra anions balance (two H₂O in an oxide). Restraints kept it within 21 Å, the anions apart, and each hydrogen on an anion near its face. That potential, with D3's dispersion, laid the sheet on the film and set the stack's height. Then r²SCAN+rVV10 relaxed its atoms for up to about eight steps at Γ, and r²SCAN at one other k-point lined up the sheet and the film's middle by the potentials at their atoms. The insulator's edges are medians over 6 cells of the glass alone, which PET-MAD quenched and r²SCAN relaxed. They are from PBE0 with 1/ε∞ of exact exchange, in one snapshot of PET-MAD's zero-point and 300 K vibrations. The sheet is cut from the 2H crystal, as r²SCAN+rVV10 relaxes that. Its edges are the free sheet's in HSE06, each moved as spin–orbit coupling moves r²SCAN's. The code is our DFT code, but for the crystal, the spin–orbit shifts and the glass's ε∞, which are VASP's.", "check_against_measurements": {"summary": "This method failed its check, against 20 barriers for holes by photoemission on MoS₂ and WS₂ of one or more layers. A change of insulator was 1.31 eV off (root mean square), where 0.5 was allowed and predicting no change gives 1.28. The values were 1.0 eV off, and the worst, one each of TiO₂ and ZnO, 2.5 eV. Three changes of channel on silica were 0.95 eV off, against 0.57. Six conduction edges by internal photoemission were from 0.4 eV too low to 1.4 eV too high. These figures are from before hydrogen was tethered to the anions in the melt. The channel's gap, which the barrier for electrons subtracts, is unchecked, as are the density, the permittivity and the bonds.", "properties": {}}, "caveats": ["The barriers rest on the dipoles of the film's faces, which the potential and the assumed amount of hydrogen set, and the standard errors leave that out. The potential feels no long-range field, and nothing keeps a film unpolarised. So a stack's barriers are for the film's middle, between faces whose own can differ by 2 eV. An insulator that is grown on a sheet may meet it quite differently, and its screening of the sheet's gap isn't included.", "A stack has a gap if r²SCAN gives it over 0.3 eV at its one k-point. The others are averaged in, and the mean is unsound if they are the majority.", "By our own rule, a cell is partly crystallised if its cations' strongest Bragg peak is over half a perfect crystal's. Glassy ones have 0.15 to 0.4 of it, and some lie between.", "The hybrid's gaps of these glasses can miss those of real films by about 2 eV either way. Silica's is 9.9 eV against a measured 8.9 (Afanas'ev and Stesmans, 2000).", "The quick quench leaves defects in some films, such as molecules of water, or silicon with under four anions."], "against_photoemission": "This very pair wasn't compared. In the check's Al₂O₃ on monolayer WS₂, the barrier for holes is 0.32 eV above one group's measured value. This design may miss by another amount.", "this_stack": {"electron_barrier_ev": 0.832, "hole_barrier_ev": 5.221, "r2scan_gap_at_one_k_point_ev": 2.409}, "mean_of_all_stacks": {"electron_barrier_ev": 2.012, "hole_barrier_ev": 4.038, "percent_with_a_gap": 100.0}, "partly_crystallised": false, "strongest_bragg_peak_of_the_cations": 0.192, "closest_pair_across_without_hydrogen": {"atoms": "S–O", "angstrom": 2.9}, "hydrogens_on_no_anion": 0, "quench_ps": 14.7, "structure_from_learned_potential": {"lattice_angstrom": [[10.97, 0.0, 0.0], [-5.485, 9.5, 0.0], [0.0, 0.0, 27.208]], "sites_fractional": [["W", 0.176, 0.6612, 0.0547], ["S", 0.8432, 0.3286, 0.9982], ["S", 0.8435, 0.3287, 0.113], ["W", 0.3439, 0.9962, 0.055], ["S", 0.0091, 0.6614, 0.9976], ["S", 0.0118, 0.6638, 0.112], ["W", 0.1768, 0.1619, 0.0553], ["S", 0.8421, 0.8283, 0.9984], ["S", 0.8446, 0.8292, 0.113], ["W", 0.3432, 0.4951, 0.0559], ["S", 0.0093, 0.1616, 0.9981], ["S", 0.0109, 0.1628, 0.1126], ["W", 0.5104, 0.8283, 0.0557], ["S", 0.1766, 0.4942, 0.998], ["S", 0.1758, 0.4962, 0.1128], ["W", 0.51, 0.3286, 0.0561], ["S", 0.1772, 0.9958, 0.9975], ["S", 0.1773, 0.9951, 0.1124], ["W", 0.676, 0.6614, 0.0562], ["S", 0.3442, 0.329, 0.9984], ["S", 0.3427, 0.3279, 0.1133], ["W", 0.8437, 0.9955, 0.0559], ["S", 0.5102, 0.6618, 0.9986], ["S", 0.5091, 0.6625, 0.1136], ["W", 0.677, 0.1618, 0.0555], ["S", 0.3438, 0.8285, 0.998], ["S", 0.3418, 0.8282, 0.1116], ["W", 0.8438, 0.4955, 0.0557], ["S", 0.5112, 0.1641, 0.9984], ["S", 0.5107, 0.1613, 0.1126], ["W", 0.0105, 0.8291, 0.0549], ["S", 0.6765, 0.495, 0.9988], ["S", 0.6776, 0.4951, 0.1134], ["W", 0.01, 0.3285, 0.0555], ["S", 0.678, 0.9953, 0.9987], ["S", 0.6764, 0.9956, 0.1131], ["Si", 0.6392, 0.9313, 0.5922], ["O", 0.6164, 0.4959, 0.6169], ["O", 0.8708, 0.3336, 0.2778], ["O", 0.5022, 0.3399, 0.6983], ["O", 0.5463, 0.2203, 0.6263], ["O", 0.6071, 0.4487, 0.4095], ["O", 0.913, 0.5541, 0.2088], ["Al", 0.4226, 0.8996, 0.339], ["O", 0.5228, 0.0067, 0.91], ["O", 0.1149, 0.9685, 0.7422], ["Al", 0.9145, 0.5937, 0.6643], ["O", 0.8677, 0.2403, 0.7889], ["Al", 0.7142, 0.4962, 0.3493], ["O", 0.6625, 0.9067, 0.4552], ["O", 0.6449, 0.1155, 0.2209], ["Si", 0.7798, 0.5619, 0.7715], ["O", 0.3754, 0.0457, 0.7114], ["O", 0.6843, 0.3184, 0.3567], ["O", 0.1693, 0.4622, 0.3417], ["O", 0.3934, 0.96, 0.3965], ["O", 0.4396, 0.1737, 0.4563], ["O", 0.0197, 0.7751, 0.6536], ["Al", 0.1937, 0.9046, 0.6946], ["O", 0.1483, 0.5592, 0.2565], ["Si", 0.2519, 0.3572, 0.6953], ["O", 0.3963, 0.0715, 0.5448], ["O", 0.6678, 0.3289, 0.55], ["Si", 0.3109, 0.7845, 0.6073], ["O", 0.4765, 0.9188, 0.5983], ["O", 0.1856, 0.6395, 0.5006], ["O", 0.0956, 0.18, 0.7834], ["Al", 0.8475, 0.2603, 0.4489], ["O", 0.7796, 0.5606, 0.7081], ["O", 0.8316, 0.219, 0.6803], ["Al", 0.5935, 0.7511, 0.4945], ["Al", 0.9089, 0.2153, 0.5606], ["O", 0.4751, 0.952, 0.4815], ["O", 0.8527, 0.636, 0.3924], ["O", 0.6241, 0.5366, 0.3073], ["O", 0.8396, 0.9434, 0.383], ["Si", 0.7581, 0.291, 0.801], ["O", 0.1392, 0.7602, 0.7442], ["O", 0.5075, 0.6184, 0.3747], ["O", 0.8122, 0.9857, 0.7495], ["O", 0.1695, 0.1274, 0.5007], ["O", 0.236, 0.0248, 0.639], ["Al", 0.5527, 0.1212, 0.5742], ["O", 0.449, 0.9898, 0.8153], ["Si", 0.553, 0.971, 0.4276], ["O", 0.3956, 0.5645, 0.2848], ["Al", 0.1893, 0.6605, 0.7084], ["Al", 0.9198, 0.1154, 0.794], ["Al", 0.1121, 0.8884, 0.6028], ["O", 0.7098, 0.1014, 0.5718], ["O", 0.3576, 0.3849, 0.4507], ["O", 0.3993, 0.1151, 0.2159], ["Al", 0.7458, 0.0392, 0.6974], ["O", 0.9047, 0.9163, 0.4771], ["Si", 0.1966, 0.1348, 0.7587], ["O", 0.6739, 0.9763, 0.8359], ["Al", 0.4911, 0.0505, 0.7554], ["Si", 0.4509, 0.6163, 0.7383], ["Al", 0.1111, 0.7431, 0.5097], ["Si", 0.8373, 0.9801, 0.439], ["O", 0.8807, 0.7183, 0.7885], ["O", 0.6646, 0.1457, 0.427], ["O", 0.223, 0.4321, 0.5328], ["Si", 0.4826, 0.0365, 0.2375], ["O", 0.6269, 0.8181, 0.5538], ["Si", 0.5781, 0.0444, 0.8543], ["Al", 0.8018, 0.1623, 0.2497], ["O", 0.7706, 0.0983, 0.3137], ["O", 0.9538, 0.0882, 0.5561], ["O", 0.3438, 0.1923, 0.7872], ["Al", 0.5031, 0.3213, 0.7637], ["Si", 0.6639, 0.3842, 0.6055], ["O", 0.3273, 0.6462, 0.7237], ["O", 0.5635, 0.6438, 0.6954], ["Si", 0.3783, 0.0257, 0.4885], ["Al", 0.8049, 0.2651, 0.3369], ["O", 0.9264, 0.3311, 0.3885], ["Al", 0.6037, 0.2808, 0.4196], ["O", 0.1942, 0.7998, 0.5729], ["O", 0.7091, 0.9409, 0.6439], ["O", 0.3001, 0.4016, 0.6396], ["O", 0.8375, 0.4607, 0.7934], ["O", 0.9241, 0.1404, 0.2184], ["Al", 0.6058, 0.5198, 0.6796], ["O", 0.106, 0.915, 0.8414], ["Al", 0.4981, 0.5298, 0.4281], ["O", 0.9281, 0.0219, 0.8506], ["Al", 0.7717, 0.5782, 0.4506], ["Si", 0.544, 0.6262, 0.3165], ["O", 0.2966, 0.6352, 0.6045], ["Si", 0.9827, 0.35, 0.6688], ["O", 0.5704, 0.9128, 0.3732], ["Al", 0.639, 0.8897, 0.7792], ["O", 0.3556, 0.4412, 0.7418], ["O", 0.6156, 0.2365, 0.764], ["Si", 0.001, 0.6713, 0.3641], ["O", 0.2362, 0.2007, 0.7013], ["O", 0.5865, 0.9743, 0.7325], ["Si", 0.0927, 0.465, 0.3907], ["Al", 0.3883, 0.1733, 0.6674], ["O", 0.9016, 0.3236, 0.5139], ["O", 0.0243, 0.3462, 0.6097], ["Al", 0.0594, 0.8269, 0.7855], ["O", 0.0233, 0.5181, 0.6836], ["Si", 0.018, 0.0148, 0.5205], ["O", 0.1094, 0.8333, 0.3603], ["O", 0.6158, 0.49, 0.7841], ["O", 0.9159, 0.6181, 0.5028], ["O", 0.0994, 0.3431, 0.7028], ["O", 0.264, 0.7986, 0.6631], ["O", 0.1546, 0.4454, 0.441], ["Al", 0.8297, 0.4337, 0.517], ["Al", 0.9722, 0.5137, 0.2612], ["Al", 0.2748, 0.2097, 0.4501], ["O", 0.4197, 0.6398, 0.4742], ["O", 0.6803, 0.2176, 0.8528], ["O", 0.5347, 0.7116, 0.7845], ["Al", 0.2248, 0.4565, 0.5941], ["O", 0.9045, 0.141, 0.454], ["O", 0.9201, 0.576, 0.3158], ["O", 0.6475, 0.7894, 0.3006], ["O", 0.0744, 0.602, 0.3967], ["O", 0.0277, 0.8912, 0.5512], ["Si", 0.2504, 0.5392, 0.4877], ["Al", 0.7199, 0.9307, 0.3392], ["O", 0.7646, 0.3935, 0.4561], ["O", 0.468, 0.0289, 0.2966], ["Al", 0.2251, 0.9543, 0.4015], ["O", 0.6557, 0.6394, 0.4708], ["O", 0.2163, 0.1029, 0.3997], ["O", 0.31, 0.7322, 0.3229], ["O", 0.8299, 0.4607, 0.6199], ["O", 0.2148, 0.9035, 0.4712], ["Si", 0.2605, 0.5812, 0.2988], ["O", 0.4116, 0.8789, 0.2133], ["H", 0.3941, 0.1802, 0.2382], ["H", 0.8265, 0.5558, 0.2089], ["H", 0.9018, 0.0544, 0.2022], ["H", 0.3192, 0.8082, 0.224], ["H", 0.9958, 0.9854, 0.8513], ["H", 0.4493, 0.913, 0.9181], ["H", 0.2038, 0.974, 0.8498], ["H", 0.8401, 0.958, 0.8666]]}, "structure_after_r2scan": {"lattice_angstrom": [[10.97, 0.0, 0.0], [-5.485, 9.5, 0.0], [0.0, 0.0, 27.208]], "sites_fractional": [["W", 0.2164, 0.652, 0.0519], ["S", 0.884, 0.3199, 0.9949], ["S", 0.8841, 0.3201, 0.1105], ["W", 0.3845, 0.9874, 0.0521], ["S", 0.0498, 0.6524, 0.9943], ["S", 0.0518, 0.6538, 0.1098], ["W", 0.2177, 0.153, 0.0523], ["S", 0.8838, 0.8199, 0.9946], ["S", 0.885, 0.8198, 0.1101], ["W", 0.3839, 0.4866, 0.0525], ["S", 0.0508, 0.1531, 0.9948], ["S", 0.0514, 0.1532, 0.11], ["W", 0.5516, 0.8198, 0.0522], ["S", 0.217, 0.4853, 0.9946], ["S", 0.2171, 0.4868, 0.1102], ["W", 0.5508, 0.3205, 0.053], ["S", 0.2179, 0.987, 0.9943], ["S", 0.2174, 0.9858, 0.1098], ["W", 0.7174, 0.6532, 0.0525], ["S", 0.3846, 0.3202, 0.995], ["S", 0.3833, 0.3198, 0.1104], ["W", 0.8845, 0.9865, 0.0525], ["S", 0.5508, 0.6528, 0.9947], ["S", 0.5507, 0.6535, 0.1102], ["W", 0.7176, 0.1535, 0.0526], ["S", 0.3833, 0.8187, 0.995], ["S", 0.3837, 0.8192, 0.109], ["W", 0.8842, 0.4867, 0.0526], ["S", 0.5517, 0.1563, 0.9955], ["S", 0.5509, 0.153, 0.1101], ["W", 0.0512, 0.8198, 0.0519], ["S", 0.7172, 0.4864, 0.995], ["S", 0.7179, 0.4871, 0.1104], ["W", 0.0506, 0.3197, 0.0526], ["S", 0.719, 0.9872, 0.9949], ["S", 0.7174, 0.9864, 0.1102], ["Si", 0.6292, 0.9342, 0.5924], ["O", 0.599, 0.493, 0.6177], ["O", 0.8572, 0.3382, 0.2778], ["O", 0.4874, 0.339, 0.6997], ["O", 0.5354, 0.2209, 0.6272], ["O", 0.5979, 0.4534, 0.4102], ["O", 0.9061, 0.571, 0.2113], ["Al", 0.4146, 0.9037, 0.3394], ["O", 0.5421, 0.9986, 0.9084], ["O", 0.1032, 0.9687, 0.7437], ["Al", 0.902, 0.5971, 0.6639], ["O", 0.8583, 0.2415, 0.7856], ["Al", 0.7074, 0.5016, 0.3495], ["O", 0.6505, 0.9102, 0.4563], ["O", 0.6379, 0.1037, 0.2223], ["Si", 0.7673, 0.5627, 0.7711], ["O", 0.3644, 0.046, 0.7131], ["O", 0.6738, 0.3226, 0.3579], ["O", 0.1576, 0.4625, 0.3432], ["O", 0.3841, 0.9644, 0.3973], ["O", 0.429, 0.1784, 0.4575], ["O", 0.0086, 0.7784, 0.6543], ["Al", 0.1818, 0.9064, 0.696], ["O", 0.1371, 0.5672, 0.2597], ["Si", 0.2379, 0.3575, 0.6966], ["O", 0.3843, 0.0736, 0.5458], ["O", 0.6545, 0.3289, 0.5504], ["Si", 0.3006, 0.7868, 0.6083], ["O", 0.4661, 0.921, 0.5992], ["O", 0.171, 0.6414, 0.5024], ["O", 0.0719, 0.1716, 0.7858], ["Al", 0.8359, 0.265, 0.4497], ["O", 0.7659, 0.561, 0.7076], ["O", 0.8191, 0.2231, 0.679], ["Al", 0.5805, 0.7535, 0.4948], ["Al", 0.8991, 0.2187, 0.5608], ["O", 0.4642, 0.9562, 0.4825], ["O", 0.8435, 0.6418, 0.3945], ["O", 0.6141, 0.5427, 0.3093], ["O", 0.8292, 0.9464, 0.3846], ["Si", 0.7508, 0.2936, 0.7994], ["O", 0.1265, 0.7603, 0.7448], ["O", 0.4977, 0.6254, 0.3764], ["O", 0.8038, 0.9839, 0.7472], ["O", 0.1593, 0.1315, 0.5011], ["O", 0.2247, 0.0276, 0.6408], ["Al", 0.5424, 0.124, 0.574], ["O", 0.4526, 0.988, 0.8152], ["Si", 0.5417, 0.9759, 0.4282], ["O", 0.3842, 0.5683, 0.2871], ["Al", 0.1766, 0.6618, 0.7088], ["Al", 0.893, 0.1036, 0.7984], ["Al", 0.1023, 0.8922, 0.6038], ["O", 0.6994, 0.1039, 0.5718], ["O", 0.348, 0.389, 0.4514], ["O", 0.3947, 0.1049, 0.2121], ["Al", 0.7407, 0.0441, 0.6966], ["O", 0.8933, 0.9206, 0.4787], ["Si", 0.1787, 0.1346, 0.7611], ["O", 0.6899, 0.9935, 0.8295], ["Al", 0.4841, 0.0504, 0.7554], ["Si", 0.4364, 0.6162, 0.7392], ["Al", 0.0993, 0.7478, 0.5107], ["Si", 0.8251, 0.9837, 0.4404], ["O", 0.8676, 0.7195, 0.788], ["O", 0.6531, 0.1509, 0.429], ["O", 0.2106, 0.4347, 0.5336], ["Si", 0.4749, 0.0291, 0.2377], ["O", 0.6158, 0.82, 0.5543], ["Si", 0.5849, 0.0478, 0.8531], ["Al", 0.7977, 0.1661, 0.2504], ["O", 0.7658, 0.1052, 0.3153], ["O", 0.9451, 0.0921, 0.5576], ["O", 0.3282, 0.1944, 0.7886], ["Al", 0.4888, 0.3198, 0.7651], ["Si", 0.6503, 0.3847, 0.6057], ["O", 0.3137, 0.6459, 0.7235], ["O", 0.5501, 0.6432, 0.6967], ["Si", 0.3668, 0.0295, 0.4893], ["Al", 0.7939, 0.27, 0.3368], ["O", 0.9137, 0.3346, 0.3894], ["Al", 0.593, 0.2853, 0.4203], ["O", 0.184, 0.8027, 0.5741], ["O", 0.7023, 0.9446, 0.6435], ["O", 0.2874, 0.4022, 0.6409], ["O", 0.8278, 0.463, 0.7918], ["O", 0.9297, 0.1528, 0.2235], ["Al", 0.5903, 0.5182, 0.6804], ["O", 0.0975, 0.9096, 0.8428], ["Al", 0.4883, 0.5326, 0.4283], ["O", 0.9198, 0.012, 0.8534], ["Al", 0.7587, 0.5802, 0.4516], ["Si", 0.5335, 0.6318, 0.318], ["O", 0.2866, 0.6374, 0.6058], ["Si", 0.9715, 0.3536, 0.669], ["O", 0.5636, 0.921, 0.374], ["Al", 0.6313, 0.8893, 0.7758], ["O", 0.3417, 0.4419, 0.7432], ["O", 0.6034, 0.2372, 0.7643], ["Si", 0.9896, 0.6746, 0.3655], ["O", 0.219, 0.2006, 0.7036], ["O", 0.5786, 0.9761, 0.7303], ["Si", 0.0803, 0.4672, 0.3917], ["Al", 0.3775, 0.1733, 0.6688], ["O", 0.8902, 0.3277, 0.5149], ["O", 0.0139, 0.3497, 0.6101], ["Al", 0.047, 0.826, 0.7865], ["O", 0.0104, 0.5212, 0.6831], ["Si", 0.0084, 0.019, 0.5213], ["O", 0.0988, 0.8363, 0.3609], ["O", 0.6035, 0.4895, 0.7841], ["O", 0.9046, 0.623, 0.5042], ["O", 0.0868, 0.3469, 0.7036], ["O", 0.2533, 0.8015, 0.664], ["O", 0.1408, 0.4474, 0.4425], ["Al", 0.8201, 0.4391, 0.5187], ["Al", 0.9599, 0.5187, 0.2616], ["Al", 0.2653, 0.2139, 0.4505], ["O", 0.4058, 0.6441, 0.4757], ["O", 0.6779, 0.2212, 0.852], ["O", 0.5201, 0.714, 0.7851], ["Al", 0.2143, 0.4586, 0.5951], ["O", 0.8914, 0.1445, 0.4558], ["O", 0.9052, 0.5765, 0.3181], ["O", 0.6362, 0.7945, 0.3019], ["O", 0.0629, 0.6047, 0.3979], ["O", 0.0206, 0.8959, 0.5515], ["Si", 0.2373, 0.5426, 0.4888], ["Al", 0.7127, 0.9368, 0.3398], ["O", 0.7527, 0.3984, 0.458], ["O", 0.4587, 0.0324, 0.297], ["Al", 0.2156, 0.9585, 0.4014], ["O", 0.643, 0.6419, 0.4716], ["O", 0.2066, 0.1069, 0.4004], ["O", 0.3, 0.733, 0.3284], ["O", 0.8184, 0.4672, 0.6184], ["O", 0.2038, 0.9068, 0.4717], ["Si", 0.2495, 0.5855, 0.3013], ["O", 0.4033, 0.8658, 0.219], ["H", 0.3702, 0.1594, 0.2331], ["H", 0.8179, 0.569, 0.2105], ["H", 0.9173, 0.0891, 0.1975], ["H", 0.3027, 0.8057, 0.2203], ["H", 0.9944, 0.9852, 0.8548], ["H", 0.4684, 0.9073, 0.9191], ["H", 0.1927, 0.9599, 0.8547], ["H", 0.8447, 0.955, 0.8759]]}, "definitions": "The barrier for holes is the channel's valence edge less the insulator's, and that for electrons is the insulator's conduction edge less the channel's. By our own rule, the glass's valence edge passes over one filled level for every 20 anions, which in oxides usually puts it 0.2 to 0.7 eV under the highest, and with nitrogen can put it further. Its conduction edge passes over up to as many empty levels that are spread over fewer than ten atoms.", "run_times": ["r²SCAN and HSE06 on the channel in our DFT code, 2 runs (3 to 12 atoms): 22 to 28 s each on 16 vCPUs (AMD EPYC, Intel Xeon).", "melt, quench and vibrations of the glass with PET-MAD, 6 runs (116 atoms): 2,317 to 2,415 s each on 4 vCPUs (AMD EPYC).", "r²SCAN relaxation of the glass in our DFT code, 6 runs (116 atoms): 118 to 211 s each on 16 vCPUs (AMD EPYC, Intel Xeon).", "levels of the glass in our DFT code, once with HSE06 and twice with dielectric-dependent PBE0, 6 runs (116 atoms): 167 to 314 s each on 16 vCPUs (AMD EPYC, Intel Xeon).", "melt and quench of the film with PET-MAD, 16 runs (147 atoms): 955 to 2,383 s each on 4 vCPUs (AMD EPYC, Intel Xeon).", "relaxation of the sheet on the film with PET-MAD and D3, 16 runs (183 atoms): 334 to 704 s each on 4 vCPUs (AMD EPYC, Intel Xeon).", "r²SCAN+rVV10 relaxation of the stack in our DFT code, 16 runs (183 atoms): 50 to 267 s each on 16 vCPUs (AMD EPYC, Intel Xeon)."]}